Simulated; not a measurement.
{"formula": "Mg3FePt12", "space_group": "P4/mmm", "property": "relaxed structure and formation energy", "method": {"name": "r²SCAN", "program": "our DFT code", "known_error": "On magnetic metals in our tests, it missed measured formation enthalpies by 0.08 eV per atom and volumes by 2% on average. Its competing phases and elements may have used any of our builds. Put on one zero, their energies agreed within 0.13 meV per atom in nine of ten, but about one magnetic run in fifty ended in another state."}, "notes": ["A learned potential took the relaxation's first steps, and DFT finished it. No distortion of lower symmetry was looked for, except any that an order of spins or orbitals brings, so the crystal may be unstable against one.", "The values with spin–orbit coupling rest on a further run, with no atom moved and the spins started along c. All the others leave it out. In our tests on six compounds, our DFT code and VASP differed by 0.01 eV per atom on average in the coupling's effect on the formation energy.", "The hull is built from a list of measured and predicted phases of these elements, in the same method. Most of those were relaxed by a learned potential and then loosely by DFT, which in a few left the potential's cell as it was.", "In our tests the cohesive energies of 22 transition metals missed by 0.4 eV per atom on average, and a compound carries its elements' errors in proportion.", "The states at the Fermi level are averaged over about 0.1 eV.", "A label such as Mg1 counts that element's sites, in the structure's order.", "The formation energy is relative to hcp Mg, ferromagnetic bcc Fe and fcc Pt.", "Our list of phases has no other structure of this formula, so none was compared.", "r²SCAN puts the magnetic metals Cr, Fe and Co too low in energy beside many of their compounds, so one that has been made can seem unstable, most of all where that element is among its competing phases. In our tests, the formation energies of CoSb, Co₂P, Zr₂Co, HfCo₂, FeGe, FeSi and Cr₃Si lay about 0.1 to 0.2 eV per atom above measured ones, but those of Pt's alloys with Cr or Fe (CrPt₃, FePt, FePt₃ and Fe₃Pt) lay about as far below.", "r²SCAN can give a metal moments that are too large, or that the real one lacks, and can choose the wrong order."], "caution": "Some of these results are doubtful; see the notes after them.", "structure": {"cell": {"a": 3.92, "c": 15.654}, "sites": [["Mg", "1a", 0, 0, 0], ["Mg", "2g", 0, 0, 0.251], ["Fe", "1b", 0, 0, 0.5], ["Pt", "1c", 0.5, 0.5, 0], ["Pt", "1d", 0.5, 0.5, 0.5], ["Pt", "2h", 0.5, 0.5, 0.2519], ["Pt", "4i", 0, 0.5, 0.1257], ["Pt", "4i", 0, 0.5, 0.3788]], "relaxed_in": "r²SCAN", "before_relaxation": {"source": "a calculated one from the Alexandria database", "space_group": "P4/mmm", "cell": {"a": 3.951, "c": 15.785}, "sites": [["Mg", "1a", 0, 0, 0], ["Mg", "2g", 0, 0, 0.2512], ["Fe", "1b", 0, 0, 0.5], ["Pt", "1c", 0.5, 0.5, 0], ["Pt", "1d", 0.5, 0.5, 0.5], ["Pt", "2h", 0.5, 0.5, 0.2522], ["Pt", "4i", 0, 0.5, 0.1258], ["Pt", "4i", 0, 0.5, 0.379]]}}, "values": {"formation_energy_eV_per_atom": -0.547, "energy_above_hull_meV_per_atom": 1, "cohesive_energy_eV_per_atom": 5.42, "band_gap_eV": 0.0, "states_at_fermi_level_per_eV_per_atom": 0.82, "unenhanced_sommerfeld_coefficient_mJ_per_K2_per_mol_of_atoms": 1.93, "density_g_per_cm3": 17.05, "volume_Å3_per_atom": 15.03, "magnetic_order": "antiferromagnetic", "kind_of_order_is_decided_in_this_method": false, "net_moment_μB_per_formula_unit": 0.0, "formation_energy_with_spin_orbit_eV_per_atom": -0.52, "band_gap_with_spin_orbit_eV": 0.0, "states_at_fermi_level_with_spin_orbit_per_eV_per_atom": 0.82, "dimensions_of_bonding": 3, "is_polar": false, "nearest_neighbours_Å": {"Fe–Pt": 2.73, "Pt–Pt": 2.73, "Mg–Pt": 2.77}, "neighbours": {"Mg1 and Mg2": "12 Pt at 2.77 to 2.80 Å [cuboctahedron]", "Fe": "12 Pt (8 at 2.73 and 4 at 2.77 Å) [cuboctahedron]", "Pt1, Pt3 and Pt4": "4 Mg at 2.77 to 2.78 Å and 8 Pt at 2.77 to 2.79 Å [cuboctahedron]", "Pt2": "8 Pt at 2.73 Å and 4 Fe at 2.77 Å [cuboctahedron]", "Pt5": "2 Fe at 2.73 Å, 8 Pt (2 at 2.73, 4 at 2.77 and 2 at 2.79 Å) and 2 Mg at 2.80 Å [cuboctahedron]"}, "shortest_distances_of_other_pairs_Å": {"Mg–Fe": 3.9, "Mg–Mg": 3.92, "Fe–Fe": 3.92}, "lowest_mixture_of_other_formulas": [{"formula": "MgPt3", "space_group": "Pm-3m", "share_of_atoms": 0.5, "formation_energy_eV_per_atom": -0.625, "structure_is_from": "the Materials Project"}, {"formula": "MgFePt6", "space_group": "P4/mmm", "share_of_atoms": 0.5, "formation_energy_eV_per_atom": -0.471, "structure_is_from": "OQMD"}], "energy_above_that_mixture_meV_per_atom": 1}, "notes_on_the_results": {"notes": ["The relaxed crystal is itself among the listed phases, one from Alexandria.", "The magnetic order is undecided, since the lowest states are too close to rank with confidence."]}, "run_times": {"relaxation_and_ground_state": ["The learned potential PET-OMat, first guess at the structure, which DFT may not use (16 atoms): 14 s on 4 vCPUs (AMD EPYC).", "Our DFT code, r²SCAN single point, 4 runs (16 atoms): from 15 s (32 k-points, spin-polarised) to 36 s (200 k-points, spin-polarised, light settings) on 4 vCPUs, summing to 95 s.", "Our DFT code, r²SCAN single point, 10 runs (spin-polarised): from 9 s (16 atoms, 256 k-points, light settings) to 2.2 min (32 atoms, 576 k-points) on 16 vCPUs (AMD EPYC), summing to 8.2 min.", "Our DFT code, r²SCAN relaxation (16 atoms, 196 k-points, spin-polarised, 5 steps): 16 s on 16 vCPUs (AMD EPYC).", "Our DFT code, r²SCAN single point with band energies (32 atoms, 576 k-points, bands at 77 k-points, spin-polarised): 2.9 min on 16 vCPUs (AMD EPYC).", "Our DFT code, r²SCAN single point with density of states (32 atoms, 64 k-points, 512-point k-mesh for the density of states, spin-polarised): 72 s on 16 vCPUs (AMD EPYC).", "Our DFT code, r²SCAN+SOC single point with density of states (32 atoms, 64 k-points, 512-point k-mesh for the density of states): 4.4 min on 16 vCPUs (AMD EPYC).", "Together these used 4.7 vCPU-hours."]}}